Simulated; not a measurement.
{"formula": "Ba2Hf3O8", "space_group": "C2/m", "property": "quasiparticle band gap", "method": {"name": "G₀W₀ from r²SCAN, without phonons or spin–orbit coupling, but for the values that name the coupling", "program": "dft", "known_error": "In our tests on 47 oxides of early transition metals, G₀W₀ from r²SCAN was nearly always too wide: by 0.3 eV on average against ten band gaps, and by 1.2 against 37 edges of absorption. With Ti, V or Cr that is probably partly because our basis is incomplete."}, "notes": ["For the gap with spin–orbit coupling, each band edge is moved as the coupling moves it in r²SCAN.", "Excitons absorb light below this gap: by some tens of meV in a covalent semiconductor, by up to several tenths of an eV in an oxide, and by 1 to 4 eV where molecular ions or separate groups, such as NO₂⁻ or VO₄³⁻, hold them.", "The DFT code gives the quasiparticle levels, and our own scripts extrapolate them in plane waves and k-points and interpolate them onto a denser mesh of k-points.", "Coordinates of k are in the reciprocal axes of the conventional cell."], "caution": "Some of these results are doubtful; see the notes after them.", "structure": {"cell": {"a": 12.556, "b": 6.561, "c": 5.521, "beta": 110.33}, "sites": [["Ba", "4i", 0.2811, 0, 0.8343], ["Hf", "2a", 0, 0, 0], ["Hf", "4h", 0, 0.2616, 0.5], ["O", "4i", 0.0907, 0, 0.402], ["O", "4i", 0.3995, 0, 0.5268], ["O", "8j", 0.0947, 0.2153, 0.8855]], "relaxed_in": "r²SCAN", "starting_structure": "a calculated one from the Alexandria database"}, "values": {"band_gap_eV": 6.35, "gap_type": "indirect", "valence_top_at": "zone-boundary point k = (0.5, 0.5, −0.5)", "conduction_bottom_at": "Γ", "least_direct_gap_eV": 6.46, "least_direct_gap_at": "Γ", "numerical_error_eV": 0.09, "quasiparticle_weight_at_valence_top": 0.77, "quasiparticle_weight_at_conduction_bottom": 0.84, "gap_between_the_same_states_in_r²SCAN_eV": 4.7, "gap_between_the_same_states_with_bare_exchange_eV": 14.1, "band_gap_with_spin_orbit_eV": 6.34, "least_direct_gap_with_spin_orbit_eV": 6.44}, "ground_state": {"method": "r²SCAN", "program": "dft", "energy_above_hull_meV_per_atom": 104, "band_gap_eV": 4.68, "band_gap_with_spin_orbit_eV": 4.68, "magnetic_order": "none"}, "notes_on_the_results": {"notes": ["In r²SCAN the valence-band top is at a point near k = (0, 0.42, 0), where G₀W₀'s band is too near its own top to tell which is higher.", "On 30 k-points, with the screening and the empty bands cut off at 100 eV, G₀W₀'s gap is an unconverged 5.91 eV. Extrapolating the mesh, from 16 and 30 points, changes that by −0.02 eV. Extrapolating the basis, by runs with harder PAW files and cutoffs of up to 260 eV on a coarser mesh, and by a remainder that is fitted to higher cutoffs in small cells, changes it by +0.45 eV. The numerical error is about ±0.09 eV, mostly from the basis.", "Spin–orbit coupling changes r²SCAN's gap by under 0.02 eV."]}, "run_times": {"this_property": ["G₀W₀@r²SCAN quasiparticle energies with their ground state, 4 runs (13 atoms): from 11 s (4 k-points, 557 bands, 100 eV screening cutoff) to 42 s (4 k-points, 1,099 bands, 165 eV screening cutoff) on 4 vCPUs (AMD EPYC), summing to 1.7 min.", "G₀W₀@r²SCAN quasiparticle energies with their ground state, 2 runs (13 atoms): 25 s (30 k-points, 557 bands, 100 eV screening cutoff) and 42 s (4 k-points, 2,103 bands, 260 eV screening cutoff) on 16 vCPUs (AMD EPYC).", "r²SCAN single point with band energies, 2 runs (13 atoms, 48 k-points): 13 s (bands at 2 k-points) and 16 s (bands at 10 k-points) on 4 vCPUs (AMD EPYC).", "r²SCAN+SOC single point with band energies (13 atoms, 48 k-points, with a search for the band edges over many further k-points): 14 s on 16 vCPUs (AMD EPYC).", "Together these used 30 vCPU-minutes."]}}